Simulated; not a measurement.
{"formula": "Ag2Ti4O9", "space_group": "C2/m", "property": "Seebeck coefficient against doping and temperature", "of": {"carriers": "holes"}, "method": {"name": "Boltzmann equation at a constant relaxation time, on r²SCAN's bands with spin–orbit coupling", "program": "The DFT code and BoltzTraP2 26.3.1", "known_error": "In our only tests with gaps over 1 eV in r²SCAN, on three oxides and TiCoSb, whose gaps reach 2.2 eV, it fell short of all 14 measured coefficients, typically by a third. Our checks add no k-points between the lines that a note describes, so a value can occasionally be off by several times what they show, above all where many bands cross near an edge, as in a supercell."}, "notes": ["Each mass is that of one parabolic band with as many holes and the same conductivity or Seebeck coefficient.", "While one sign of carrier conducts, the coefficient depends on how the relaxation time changes with energy, and not on its length. The second set of values has scattering in proportion to the density of states, which in doped crystals missed measurements by more, nearly always falling short, and sometimes had the wrong sign.", "The highest power factor is sought among the dopings of 10¹⁷ to 10²¹ per cm³ that give the coefficient the carriers' own sign, and leave the Fermi level within 0.5 eV of the gap.", "Doping only moves the Fermi level in the static crystal's bands, which is crude at 10²¹ per cm³. Phonon drag and polarons are left out, and whether the crystal can be so doped or so heated isn't calculated.", "The remaining notes are on the crystal's structure and ground state.", "r²SCAN puts Cu's and Ag's filled d levels too high, so such a compound's gap is typically 0.8 to 1.5 eV too narrow, and can close."], "caution": "Some of these results are doubtful; see the notes after them.", "structure": {"cell": {"a": 17.558, "b": 3.721, "c": 12.132, "beta": 110.05}, "sites": [["Ag", "4i", 0.0187, 0, 0.38], ["Ag", "4i", 0.0599, 0, 0.1582], ["Ti", "4i", 0.2564, 0, 0.8363], ["Ti", "4i", 0.3017, 0, 0.6085], ["Ti", "4i", 0.3454, 0, 0.3818], ["Ti", "4i", 0.3854, 0, 0.1441], ["O", "4i", 0.144, 0, 0.8439], ["O", "4i", 0.1873, 0, 0.6333], ["O", "4i", 0.229, 0, 0.421], ["O", "4i", 0.2708, 0, 0.2058], ["O", "4i", 0.3189, 0, 0.9815], ["O", "4i", 0.3437, 0, 0.7662], ["O", "4i", 0.3881, 0, 0.5505], ["O", "4i", 0.4306, 0, 0.3348], ["O", "4i", 0.4813, 0, 0.136]], "relaxed_in": "r²SCAN", "starting_structure": "a calculated one from the Materials Cloud three-dimensional crystals database, as copied in the data set Massive Atomic Diversity"}, "values": {"net_doping_per_cm3": [1e+18, 1e+19, 1e+20, 1e+21], "seebeck_coefficient_microvolt_per_K": {"300 K": [704, 506, 307, 105], "600 K": [742, 544, 345, 139], "900 K": [760, 562, 362, 157]}, "seebeck_coefficient_with_scattering_by_density_of_states_microvolt_per_K": {"300 K": [712, 514, 316, 129], "600 K": [762, 564, 365, 160], "900 K": [776, 578, 379, 172]}, "seebeck_coefficient_by_axis_microvolt_per_K": {"best conducting": {"300 K": [714, 515, 316, 112], "600 K": [748, 549, 350, 143], "900 K": [763, 565, 366, 159]}, "second": {"300 K": [646, 447, 247, 33], "600 K": [685, 487, 287, 83], "900 K": [717, 519, 320, 123]}, "third": {"300 K": [642, 444, 251, 109], "600 K": [756, 558, 362, 184], "900 K": [815, 620, 423, 234]}}, "conductivity_over_relaxation_time_1e18_per_ohm_m_s": {"300 K": [0.0074, 0.074, 0.74, 6.9], "600 K": [0.0066, 0.066, 0.65, 6.1], "900 K": [0.0058, 0.058, 0.58, 5.4]}, "conductivity_over_relaxation_time_by_axis_1e18_per_ohm_m_s": {"best conducting": {"300 K": [0.019, 0.19, 1.9, 19], "600 K": [0.018, 0.18, 1.8, 17], "900 K": [0.016, 0.16, 1.6, 15]}, "second": {"300 K": [0.0031, 0.031, 0.3, 1.6], "600 K": [0.0017, 0.017, 0.16, 1.1], "900 K": [0.0012, 0.012, 0.12, 0.88]}, "third": {"300 K": [2.4e-06, 2.3e-05, 0.00021, 0.0014], "600 K": [1.7e-06, 1.7e-05, 0.00017, 0.0016], "900 K": [1.8e-06, 1.8e-05, 0.00018, 0.0019]}}, "undoped_seebeck_coefficient_microvolt_per_K": {"900 K": 136}, "undoped_seebeck_coefficient_with_scattering_by_density_of_states_microvolt_per_K": {"900 K": -283}, "undoped_seebeck_coefficient_by_axis_microvolt_per_K": {"best conducting": {"900 K": 115}, "second": {"900 K": 655}, "third": {"900 K": -1392}}, "undoped_conductivity_over_relaxation_time_1e18_per_ohm_m_s": {"900 K": 4.9e-05}, "undoped_conductivity_over_relaxation_time_by_axis_1e18_per_ohm_m_s": {"best conducting": {"900 K": 0.00014}, "second": {"900 K": 7.1e-06}, "third": {"900 K": 5.2e-07}}, "undoped_carriers_of_each_sign_per_cm3": {"900 K": 4700000000000000.0}, "fermi_level_below_the_valence_band_top_eV": {"300 K": [-0.16, -0.1, -0.04, 0.05], "600 K": [-0.36, -0.24, -0.11, 0.03], "900 K": [-0.56, -0.38, -0.2, 0.0]}, "conductivity_mass_in_electron_masses": {"300 K": [3.8, 3.8, 3.8, 4.1], "600 K": [4.3, 4.3, 4.3, 4.6], "900 K": [4.8, 4.8, 4.9, 5.2]}, "seebeck_mass_in_electron_masses": {"300 K": [5.1, 5.1, 5.0, 3.8], "600 K": [3.4, 3.4, 3.4, 2.8], "900 K": [2.6, 2.6, 2.6, 2.2]}, "highest_power_factor_over_relaxation_time_1e10_W_per_m_K2_s": {"300 K": 10, "600 K": 13, "900 K": 14}, "doping_at_that_power_factor_per_cm3": {"300 K": 4e+20, "600 K": 6e+20, "900 K": 7e+20}, "seebeck_coefficient_at_that_power_factor_microvolt_per_K": {"300 K": 180, "600 K": 189, "900 K": 193}, "gap_of_these_bands_eV": 1.94}, "ground_state": {"method": "r²SCAN", "program": "dft", "energy_above_hull_meV_per_atom": 20, "magnetic_order": "none"}, "notes_on_the_results": {"notes": ["The bands have a gap of 1.94 eV, against a gap of 1.96 eV without spin–orbit coupling.", "Within 0.3 eV of their top, the valence bands have maxima at the zone-boundary point k = (0, 0, 0.5) (one valley) and at Γ (one valley, 0.01 eV lower). Here k is in the reciprocal axes of the conventional cell. Valleys with a barrier of under 15 meV between them count as one. Where two bands cross, the interpolation can make the crossing look like a valley.", "The sums count the calculated bands' states within 1.2 eV of the band edges, with BoltzTraP2's limit on the Fermi function's argument (fd._FD_XMAX) set to 60. For the second set, our script finds the mean squared velocity at each energy in bins of 0.005 meV, on up to eight randomly shifted k-meshes.", "BoltzTraP2 interpolated the bands from 210 k-points that symmetry leaves distinct, and misses further points near the edges by about 1 meV. The crystal's lattice planes lie up to 11.4 Å apart, so each k-point near a band edge was put on a line of 12 across the zone, at right angles to those planes. As a check, the sums were repeated with lines of half as many, and with a Fourier series that is smoother from one line to the next, each time with other random shifts. That changes the given tables of Seebeck coefficients and conductivities by 5% or less, with a coefficient's size taken as at least 86 μV/K and at most 500.", "The undoped values hang on the gap, and the coefficient above all on the assumption that electrons and holes have the same relaxation time. At 900 K the two sets disagree even in its sign, so the bands alone don't settle it. At 900 K they hold only for a perfect crystal, since a real one's defects can outnumber so few carriers. At 300 and 600 K so few carriers cross the gap that they aren't given.", "The values without an axis are for grains of all orientations side by side. In so low a symmetry the axes are the conductivity's principal ones, which are found anew at each doping and temperature. It can conduct under 5% as well along the third as it does at best, so the coefficient there is of little use."]}, "run_times": {"this_property": ["r²SCAN+SOC single point with band energies, 2 runs (30 atoms, 36 k-points): 46 s (bands at 36 k-points) and 65 s (bands at 71 k-points) on 16 vCPUs (AMD EPYC).", "r²SCAN+SOC single point with band energies (30 atoms, 36 k-points, bands at 137 k-points): 8.8 min on 16 vCPUs (Intel Xeon).", "BoltzTraP2, band interpolation and Boltzmann transport, 3 runs (30 atoms, 22 bands): from 15 s (108 irreducible k-points) to 22 s (210 irreducible k-points) on 4 vCPUs (AMD EPYC), summing to 56 s.", "BoltzTraP2, band interpolation and search for valleys (30 atoms, 22 bands, 79 irreducible k-points): 2 s on 4 vCPUs (AMD EPYC).", "Together these used 2.9 vCPU-hours."]}}